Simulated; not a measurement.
{"formula": "Cs2RuBr2F4", "space_group": "Fmmm", "property": "a calculation that gave no result", "of": {"calculation": "magnetocrystalline anisotropy", "settings": {"functional": "r2SCAN", "self-consistent": false}}, "method": {"name": "magnetocrystalline anisotropy, for the crystal as relaxed in r²SCAN+rVV10", "program": "dft"}, "notes": ["The remaining notes are on the crystal's structure and ground state.", "Without a U, the gap in r²SCAN+rVV10 of a compound with moments on an open d shell can be several times too narrow.", "r²SCAN+rVV10 can choose the wrong magnetic order, or give one to a crystal that really has none."], "caution": "The crystal's structure or ground state is in some doubt; see the notes after the results.", "structure": {"cell": {"a": 8.392, "b": 9.699, "c": 10.412}, "sites": [["Cs", "8f", 0.25, 0.25, 0.25], ["Ru", "4a", 0, 0, 0], ["Br", "8g", 0.2962, 0, 0], ["F", "8h", 0, 0.1954, 0], ["F", "8i", 0, 0, 0.1886]], "relaxed_in": "r²SCAN+rVV10", "starting_structure": "a calculated one from the Alexandria database"}, "ground_state": {"method": "r²SCAN+rVV10", "program": "dft", "energy_above_hull_meV_per_atom": 30, "magnetic_order": "antiferromagnetic"}, "notes_on_the_results": {"notes": ["The anisotropy is not settled, since the spins' response to spin–orbit coupling could not be solved in second variation. Self-consistent runs, which don't need that response, weren't made.", "The remaining notes are on the crystal's structure and ground state.", "The crystal's relaxation began in space group I4/mmm with 9 atoms in the primitive cell, and didn't keep that symmetry.", "The ground state leaves out spin–orbit coupling, which is strong on Ru, and can change or remove the moments, and with them the order and any gap."]}, "run_times": {"this_calculation": ["r²SCAN single point with force-theorem magnetic anisotropy, stopped by an error (18 atoms, 45 k-points, spin-polarised): 31 s on 16 vCPUs (Intel Xeon).", "r²SCAN single point (18 atoms, 45 k-points, spin-polarised): 44 s on 4 vCPUs (Intel Xeon).", "pymatgen, Ewald sums of magnetic dipoles: 2 s on 4 vCPUs (AMD EPYC).", "Together these used 11 vCPU-minutes."]}}